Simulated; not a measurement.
{"formula": "La6RuRh2Pd", "space_group": "R3", "property": "electric field gradients and quadrupole couplings", "method": {"name": "r²SCAN", "program": "our DFT code", "known_error": "In our tests on 74 crystals, 83 quadrupole couplings of various elements lay typically 10% from the measured ones, and within 25% four times in five, though small ones can be far off."}, "notes": ["The gradients are for atoms at rest. Vzz is the tensor's principal value of largest size. A coupling is the size of eQVzz/h, for the isotope's tabulated quadrupole moment Q (Stone, IAEA, INDC(NDS)-0833, 2021). A site's number counts its element's sites in the structure's order.", "The gradient at Pd is what is left of large parts that cancel. In our repeats of gradients over 0.3 × 10²¹ V/m² that passed our other checks, our DFT code's and VASP's sizes differed by over a quarter at 3 of 36 sites of Pd and 12 of 55 of Pt."], "caution": "Some of these results are doubtful; see the notes after them.", "values": {"sites": {"La1": {"Vzz_1e21_V_per_m2": 5.46, "asymmetry": 0.41, "Vzz_axis": "at 61° to its shortest bond (to Rh)", "isotope": "139La", "quadrupole_coupling_size_MHz": 27.2, "highest_NQR_line_MHz": 5.72}, "La2": {"Vzz_1e21_V_per_m2": -6.79, "asymmetry": 0.86, "Vzz_axis": "at 82° to its shortest bond (to Ru)", "isotope": "139La", "quadrupole_coupling_size_MHz": 33.8, "highest_NQR_line_MHz": 6.67}, "Ru": {"Vzz_1e21_V_per_m2": -5.02, "asymmetry": 0.0, "isotope": "101Ru", "quadrupole_coupling_size_MHz": 55.9, "highest_NQR_line_MHz": 16.8}, "Rh1": {"Vzz_1e21_V_per_m2": -5.83, "asymmetry": 0.0}, "Rh2": {"Vzz_1e21_V_per_m2": -5.16, "asymmetry": 0.0}, "Pd": {"Vzz_1e21_V_per_m2": -6.69, "asymmetry": 0.0, "isotope": "105Pd", "quadrupole_coupling_size_MHz": 107, "highest_NQR_line_MHz": 32.0}}}, "structure": {"cell": {"a": 7.194, "c": 19.91}, "sites": [["La", "9b", 0.0024, 0.3465, 0], ["La", "9b", -0.0002, 0.6575, 0.8285], ["Ru", "3a", 0, 0, 0.4186], ["Rh", "3a", 0, 0, 0.0745], ["Rh", "3a", 0, 0, 0.5789], ["Pd", "3a", 0, 0, 0.9182]], "relaxed_in": "r²SCAN", "starting_structure": "a calculated one from the Alexandria database"}, "ground_state": {"method": "r²SCAN", "program": "our DFT code", "energy_above_hull_meV_per_atom": 43, "magnetic_order": "none"}, "notes_on_the_results": {"notes": ["At Ru, Rh1, Rh2 and Pd, a coarser mesh of k-points may change the gradient by up to a quarter, or by 0.04 × 10²¹ V/m² where it is small.", "Where the asymmetry is near 1, Vzz's sign and axis say little."]}, "run_times": {"this_property": ["Our DFT code, r²SCAN single point with electric field gradients, 2 runs (10 atoms): 41 s (9×9×9 k-mesh) and 66 s (12×12×12 k-mesh) on 16 vCPUs (AMD EPYC)."]}}